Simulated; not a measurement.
{"property": "XPS core-level shifts at a defect", "host": "wurtzite GaN", "formula": "GaN", "space_group": "P6_3mc", "defect": "Sc on a site of Ga next to Sn on a site of Ga", "symbol": "Sc_Ga–Sn_Ga(+1)", "charge": 1, "series": ["Core-level shifts of Sc in wurtzite GaN", "Core-level shifts of Sn in wurtzite GaN", "Core-level shifts of the host's atoms around a guest on a site of Ga next to Sn on a site of Ga in wurtzite GaN"], "method": "Every value is calculated by DFT, and not measured, in the plane-wave PAW program VASP 6.6.1. The cell has 156 sites, on a lattice from r²SCAN in our DFT code, with one mean-value k-point, a cutoff of 410 eV, a finer grid for the density than usual and the PAW files Ga_d_GW, N, Sc_sv and Sn_d. The start is the lowest state of this charge in an earlier search of many sites, shapes and spins, in r²SCAN and HSE06. Its relaxation is in the meta-GGA r²SCAN, as a closed shell. That state's bonds, charges and core levels are used to choose at most three atoms, within 5.5 Å of the defect. On that structure, r²SCAN, the screened hybrid HSE06 and the GGA PBEsol give each one's binding energy as the difference of two total energies (ΔSCF), without and with a whole core hole. Its electron leaves the cell, the valence electrons relax, and the atoms and the other core electrons are held. The hole has no spin, and there is no spin–orbit coupling. Such an energy holds a constant of the PAW file, so only its shift is given, from a reference in the same supercell. Our own code aligns each cell with the perfect one by its far atoms' core levels, and takes out the potential of a charged defect's images, as Kumagai and Oba's point charges (Phys. Rev. B 89, 195205) in the crystal's calculated static permittivity. Bader charges are from critic2, with the smooth valence density summed in the whole density's basins, so they can differ from all-electron ones. The warm-ups start from neutral atoms' density, which in a charged cell draws a harmless warning from VASP's mixer (BRMIX).", "definitions": "A positive shift is to a higher binding energy. It's that between two peaks of one sample, with one Fermi level, in the limit of few defects. A defect that moves the Fermi level also moves all the peaks together, which isn't counted. A charged defect's own potential is counted, with no screening by free carriers or by a nearby defect of the other sign. The initial-state part is from the Kohn–Sham core level in the ground state, and the screening part is the rest, which is negative where the electrons screen the hole better than at the reference. The final state is the one that an SCF with a closed shell reached, and there are no satellites, widths or intensities. Few atoms lie beside a dilute defect, so a shift doesn't show that its peak could be seen. A small v is a vacancy.", "lab_check": "This method missed its lab check, whose mark was a mean miss of 25%. On 36 shifts of a host's atom with one or two known bonds changed, r²SCAN's mean miss was 0.63 eV, or 56% of the measured shifts' mean size (59% in HSE06 and 52% in PBEsol). Of the 34 that were measured at 0.3 eV or more, it gave 33 the right sign and 1 almost no shift, but it gave the smaller shift of Si–H in silicon the wrong sign. All are lines of O, C, Si, Ge or As, so no metal's line was checked, and none was measured at a lone defect in a bulk crystal. They are of the same bond at a surface, at an interface or in a film, where its strain, screening and charge differ. Our shift was too large in 13 of the 14 where our defect was charged (mostly O–H), and too small in 15 of the 22 where it was neutral. On 6 shifts between two forms of a guest, mostly in heavily doped or implanted samples, r²SCAN's mean miss was 2.55 eV (89%), with every sign right. Most of that miss is from two shifts in SiO₂ between forms of opposite charge, which it made about 2.5 times too large.", "known_error": "In our tests in r²SCAN, a cell about twice as large moved 35 shifts at 16 charged defects by a mean 0.02 eV (1.5% of their mean size) and at most 0.08, and 12 shifts at 6 neutral ones by a mean 0.04 eV (6%) and at most 0.15, at a deep defect in silicon. A cutoff of 600 eV with harder PAW files for the light elements moved 20 shifts by a mean 0.01 eV (0.7%). Like atoms' core levels in the perfect cells differ by up to 0.04 eV, and mostly by under 0.01, so a shift of under 0.1 eV means little. Searching 61 defects again, with three times the random moves, found a lower state at 7 of their 183 stable charges (4%).", "lines": [{"line": "Sc 2p", "atom": "Sc1", "which": "the defect's own Sc", "neighbours_in_r²SCAN": "4 N at 2.04 to 2.10 Å", "Bader_charge_in_r²SCAN_e": 1.88, "against": "the line of Sc_Ga(0) in the same crystal", "shift_eV": {"r²SCAN": 0.45, "HSE06": 0.46, "PBEsol": 0.44}, "agreement_between_methods": "The three methods agree on the sign. They span 0.02 eV, or 4% of their mean size.", "parts_in_r²SCAN_eV": {"initial_state": 0.45, "screening": 0.0}, "alignment_and_images_included_in_r²SCAN_eV": 0.41, "reference_sites_in_r²SCAN": [{"neighbours": "4 N at 2.06 to 2.07 Å", "Bader_charge_e": 1.87}]}, {"line": "Sn 3d", "atom": "Sn2", "which": "the defect's own Sn", "neighbours_in_r²SCAN": "4 N at 2.03 to 2.05 Å", "Bader_charge_in_r²SCAN_e": 1.99, "against": "the line of Sn_Ga(+1) in the same crystal", "shift_eV": {"r²SCAN": -0.04, "HSE06": -0.03, "PBEsol": -0.03}, "agreement_between_methods": "The three methods agree that it's within 0.1 eV of zero. They span 0.01 eV.", "parts_in_r²SCAN_eV": {"initial_state": -0.03, "screening": -0.01}, "alignment_and_images_included_in_r²SCAN_eV": -0.01, "reference_sites_in_r²SCAN": [{"neighbours": "4 N at 2.04 to 2.05 Å", "Bader_charge_e": 2.0}]}, {"line": "N 1s", "atom": "N3", "which": "the N whose bonds the defect changes most, or one of several such, which is on or near a site of its own, 2.0 Å from the nearest part of the defect", "neighbours_in_r²SCAN": "2 Ga at 1.95 to 1.96 Å, 1 Sn at 2.03 Å and 1 Sc at 2.10 Å", "Bader_charge_in_r²SCAN_e": -1.64, "against": "the line of N in the perfect crystal", "shift_eV": {"r²SCAN": 0.44, "HSE06": 0.48, "PBEsol": 0.4}, "agreement_between_methods": "The three methods agree on the sign. They span 0.08 eV, or 18% of their mean size.", "parts_in_r²SCAN_eV": {"initial_state": 0.46, "screening": -0.02}, "alignment_and_images_included_in_r²SCAN_eV": 0.42, "reference_sites_in_r²SCAN": [{"neighbours": "4 Ga at 1.95 Å", "Bader_charge_e": -1.61}]}], "structure_in_r²SCAN": {"shape": "One Sc lies on a 4-fold site of Ga, with 4 N at 2.04 to 2.10 Å. One Sn lies on a 4-fold site of Ga, with 4 N at 2.03 to 2.05 Å. Those two atoms are 3.30 Å apart.", "largest_force_eV_per_Å": 0.03, "triplet_above_the_closed_shell_at_this_structure_and_k_point_eV": 3.1, "nearest_and_most_shifted_atoms": {"columns": "atom, x, y and z (Å from the defect's middle), Bader charge (e), and initial-state shift (eV; Ga 2p, N 1s, Sc 2p and Sn 3d) from its own site in the perfect crystal, or for one of the defect's own atoms from its reference", "rows": ["Sc1 -0.815 0.470 -1.352 +1.88 +0.45", "Sn2 0.815 -0.470 1.352 +1.99 -0.03", "N3 -0.867 0.499 0.743 -1.64 +0.46", "N4 -0.788 2.432 -1.920 -1.66 -0.16", "N5 -2.503 -0.529 -1.922 -1.66 -0.17", "N6 2.484 0.500 0.682 -1.60 +0.80", "N7 0.805 -2.400 0.680 -1.60 +0.79", "N8 0.810 -0.465 3.402 -1.60 +0.78", "N9 0.912 -0.524 -1.884 -1.67 +0.04", "N10 -0.786 0.456 -4.415 -1.62 +0.44", "Ga11 -2.418 -0.485 -3.859 +1.61 +0.26", "Ga12 -0.785 2.339 -3.857 +1.61 +0.26", "Ga13 0.839 -0.480 -3.846 +1.61 +0.35", "Ga14 -2.397 3.257 -1.245 +1.62 +0.26", "Ga15 -4.021 0.449 -1.247 +1.62 +0.26", "Ga16 -2.410 -2.332 -1.249 +1.62 +0.29", "Ga17 2.421 2.343 1.359 +1.62 +0.44", "Ga18 -0.808 2.350 1.373 +1.62 +0.44", "Ga19 -2.442 -0.474 1.370 +1.62 +0.44"]}, "references": {"Sc_Ga(0)": "One Sc lies on a 4-fold site of Ga, with 4 N at 2.06 to 2.07 Å.", "Sn_Ga(+1)": "One Sn lies on a 4-fold site of Ga, with 4 N at 2.04 to 2.05 Å."}, "primitive_cell_Å": ["3.1839 0.0000 0.0000", "-1.5920 2.7574 0.0000", "0.0000 0.0000 5.1846"], "supercell_matrix": [[3, -1, 1], [-2, -3, 2], [1, -2, -2]], "nearest_image_Å": 12.6}, "run_times": ["r²SCAN relaxation in VASP, with core levels and a triplet's single point, 3 runs (156 atoms): 599 to 1,304 s each on 16 vCPUs (AMD EPYC).", "r²SCAN relaxation of the perfect cell in VASP, with core levels (156 atoms): 701 s on 16 vCPUs (AMD EPYC).", "r²SCAN single point in VASP, and its Bader charges in critic2, 4 runs (156 atoms): 527 to 941 s each on 16 vCPUs (AMD EPYC, Intel Xeon).", "r²SCAN single points without a core hole and with each, in VASP, from a semilocal warm-up, 4 runs (156 atoms): 970 to 3,024 s each on 16 vCPUs (AMD EPYC, Intel Xeon).", "HSE06 single point without a core hole, in VASP, from a semilocal warm-up, 4 runs (156 atoms): 2,713 to 3,812 s each on 16 vCPUs (AMD EPYC, Intel Xeon).", "HSE06 single point with a core hole, in VASP, from a semilocal warm-up, 6 runs (156 atoms): 1,786 to 3,535 s each on 16 vCPUs (AMD EPYC, Intel Xeon).", "PBEsol single points without a core hole and with each, in VASP, from a semilocal warm-up, 4 runs (156 atoms): 486 to 1,784 s each on 16 vCPUs (AMD EPYC).", "PBEsol single point without a core hole, in VASP, from a semilocal warm-up (156 atoms): 181 s on 16 vCPUs (Intel Xeon)."]}